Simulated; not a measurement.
{"formula": "Sc2RhIr", "space_group": "Fm-3m", "property": "plasma frequency and Fermi velocity", "method": {"name": "r²SCAN", "program": "The DFT code and BoltzTraP2 26.3.1", "known_error": "In our tests on 28 metals, its plasma frequencies missed the measured ones by 13% in the median and were mostly too high, most of all in the magnets Fe and FeSn, at 1.7 and 2.6 times the measured."}, "notes": ["BoltzTraP2 interpolated the bands from 256 irreducible k-points. The sums over the Fermi surface are at 300 K, without spin–orbit coupling. The plasma frequency is Drude's, unscreened. All electrons are taken to have one mean free path λ, which isn't calculated. Correlations that make electrons heavier are left out."], "values": {"plasma_frequency_eV": 3.71, "rms_fermi_velocity_1e5_m_per_s": 5.66, "resistivity_times_mean_free_path_1e-16_ohm_m2": 21.9}, "structure": {"cell": {"a": 6.422}, "sites": [["Sc", "8c", 0.25, 0.25, 0.25], ["Rh", "4a", 0, 0, 0], ["Ir", "4b", 0.5, 0.5, 0.5]], "relaxed_in": "r²SCAN", "starting_structure": "a calculated one from the Open Quantum Materials Database"}, "ground_state": {"method": "r²SCAN", "program": "dft", "energy_above_hull_meV_per_atom": 0, "magnetic_order": "none"}, "notes_on_the_results": {"notes": ["On their own k-mesh, these sums have 0.27 states per eV and atom at the Fermi level."]}, "run_times": {"this_property": ["r²SCAN single point with band energies, 5 runs (4 atoms, 9×9×9 k-mesh): from 6 s (bands at 47 k-points) to 12 s (bands at 320 k-points) on 4 vCPUs (AMD EPYC), summing to 45 s.", "BoltzTraP2, band interpolation and Boltzmann transport, 3 runs (4 atoms, 4 bands): from 7 s (47 irreducible k-points) to 7 s (256 irreducible k-points) on 4 vCPUs (AMD EPYC), summing to 21 s.", "Together these used 4.4 vCPU-minutes."]}}